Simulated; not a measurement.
{"formula": "Ba4As2Te", "space_group": "I4_1/amd", "property": "electronic permittivity and Born charges", "method": {"name": "HSE06 perturbation theory, with the ions held, on the structure from r²SCAN+rVV10", "program": "dft", "known_error": "In our tests of HSE06 on 19 crystals without moments, the electronic permittivity was typically 2% from the measured one, and at worst 35% too low."}, "notes": ["The values leave out spin–orbit coupling.", "The remaining notes are on the crystal's structure and ground state.", "Without spin–orbit coupling, a narrow gap in r²SCAN+rVV10 of a compound of Sb, Te, Hg or Tl can be too wide as well as too narrow."], "caution": "Some of these results are doubtful; see the notes after them.", "values": {"electronic_permittivity": null, "refractive_index": null, "principal_refractive_indices": null, "birefringence": null, "reflectance_below_the_gap": null, "electronic_polarisability_Å3_per_formula_unit": null, "electronic_permittivity_tensor": null, "born_charges_e": null}, "structure": {"origin_choice": 2, "cell": {"a": 10.544, "c": 10.757}, "sites": [["Ba", "16h", 0, 0.067, 0.7124], ["As", "8c", 0, 0, 0], ["Te", "4b", 0, 0.25, 0.375]], "relaxed_in": "r²SCAN+rVV10", "starting_structure": "a calculated one from the Alexandria database"}, "ground_state": {"method": "r²SCAN+rVV10", "program": "dft", "energy_above_hull_meV_per_atom": 77, "magnetic_order": "none"}, "notes_on_the_results": {"notes": ["Those differ slightly, which adds to the error of any difference between the runs, and can by itself fail a check.", "The numbers that follow are only as calculated, and are too unsure to count as results. The response to a field didn't converge with the k-points of our usual mesh, and no finer one was run.", "Electronic permittivity ε∞, with the ions held: 5.83 in the plane of a and b and 6.29 along c, with a mean of 5.98. Well below the gap and above the vibrations, the mean gives a refractive index of 2.446, and the birefringence is 0.093, with the higher index for a field along c.", "Born charges in e, as means over directions: Ba +2.23 (principal values +2.04, +2.10 and +2.54), As −3.19 (principal values −4.09, −3.03 and −2.46), Te −2.54 (principal values −2.82, −2.40 and −2.40).", "Where the gap without exact exchange is narrow or closed, as it is here, HSE06's electronic permittivity can be far off.", "The structure's stability wasn't tested in HSE06. In r²SCAN+rVV10 a vibration at Γ is imaginary, at 37i cm⁻¹."]}, "run_times": {"this_property": ["HSE06 single point (14 atoms, 16 k-points): 20 s on 16 vCPUs (AMD EPYC).", "HSE06 DFPT permittivity and Born charges with their ground state (14 atoms, 16 k-points): 14 min on 32 vCPUs (Intel Xeon).", "r²SCAN DFPT permittivity and Born charges with their ground state (14 atoms, 16 k-points): 87 s on 16 vCPUs (Intel Xeon).", "r²SCAN DFPT permittivity and Born charges with their ground state (14 atoms, 45 k-points, further k-points of its own for the field's response): 51 s on 16 vCPUs (Intel Xeon).", "Together these used 8.4 vCPU-hours."]}}